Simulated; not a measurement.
{"formula": "Mg2Cd3Se5", "space_group": "I-4m2", "property": "effective masses", "method": {"name": "r²SCAN+rVV10 without spin–orbit coupling or phonons, as the bare bands' conductivity masses, averaged over each edge's carriers at 300 K", "program": "The DFT code and BoltzTraP2 26.3.1", "known_error": "In our tests against HSE06 with spin–orbit coupling, r²SCAN's mean masses were 8% off for the electrons of 12 semiconductors and 13% off for the holes of nine, which were mostly too light."}, "notes": ["A carrier's mass is the harmonic mean over directions.", "The distance to the next band is the least at one k-point, among the states within 0.1 eV of the edge.", "Spin–orbit coupling splits a degenerate valence top, and can make the holes' density-of-states mass lighter.", "The remaining notes are on the crystal's structure and ground state.", "The gap in r²SCAN+rVV10 is typically 20 to 30% too narrow, by our tests."], "values": {"electron_mass_mₑ": 0.16, "electron_masses_by_direction_mₑ": {"in the ab plane": 0.16, "along c": 0.17}, "electron_density_of_states_mass_mₑ": 0.16, "effective_density_of_conduction_states_at_300_K_per_cm3": 1.6e+18, "conduction_bottom_at": "Γ", "distance_to_the_next_conduction_band_eV": 1.51, "hole_mass_mₑ": 1.0, "hole_masses_by_direction_mₑ": {"in the ab plane": 0.85, "along c": 1.7}, "hole_density_of_states_mass_mₑ": 2.0, "effective_density_of_valence_states_at_300_K_per_cm3": 7.1e+19, "valence_top_at": "Γ", "distance_to_the_next_valence_band_eV": 0.0}, "structure": {"cell": {"a": 4.27, "c": 30.065}, "sites": [["Mg", "4e", 0, 0, 0.4008], ["Cd", "2a", 0, 0, 0], ["Cd", "4e", 0, 0, 0.1984], ["Se", "2c", 0, 0.5, 0.25], ["Se", "4f", 0, 0.5, 0.0519], ["Se", "4f", 0, 0.5, 0.6466]], "relaxed_in": "r²SCAN+rVV10", "starting_structure": "a calculated one, made by putting other elements into a structure from the Materials Project or the Crystallography Open Database and relaxing it with the learned potential PET-OMat"}, "ground_state": {"method": "r²SCAN+rVV10", "program": "dft", "energy_above_hull_meV_per_atom": 12, "magnetic_order": "none"}, "notes_on_the_results": {"notes": ["Two bands meet at the valence top."]}, "run_times": {"this_property": ["r²SCAN+rVV10 single point with band energies (10 atoms, 49 k-points, bands at 30 k-points): 46 s on 4 vCPUs (AMD EPYC).", "r²SCAN+rVV10 single point with band energies, 5 runs (10 atoms, 49 k-points): from 11 s (bands at 87 k-points) to 71 s (bands at 320 k-points) on 16 vCPUs (AMD EPYC), summing to 2.4 min.", "BoltzTraP2, band interpolation and Boltzmann transport (10 atoms, 6 bands, 441 irreducible k-points): 11 s on 4 vCPUs (AMD EPYC).", "Together these used 42 vCPU-minutes."]}}